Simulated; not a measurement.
{"formula": "Ag2Se", "space_group": "P2_12_12_1", "property": "orbital make-up of the electronic states", "method": {"name": "r²SCAN, with Löwdin's projections of the states", "program": "our DFT code", "known_error": "In our tests on 61 crystals, our DFT code and VASP agreed within 0.05 eV on a centre and 1 point on a share nine times in ten, but another choice of orbitals often changes a share by 10 to 60% of itself, and typically moves a centre by 0.1 eV, or by 0.3 for an early metal's d and 0.7 for a metal's p."}, "notes": ["Our DFT code projects the states on free atoms' orbitals, made orthogonal by Löwdin's method, and our own script averages over energy, so counts and shares are approximate.", "A shell's centre is the mean energy of the middle 80% of its filled states, over all its element's atoms, and its marks are the means around their 10% and 90% points. Its count includes its share of the bonds, so a formally empty shell has one too.", "Energies are from the Fermi level, and states are counted down to −12 eV, or −17 for Se 4p. A shell may have gaps between its marks, so its centre is a mean and needn't be a level. Weight in a distant band can pull a mark far out, and the centre too.", "Densities of states are of both spins, and are converged to about 5%, except beside narrow peaks and in dips. Those at the Fermi level are averaged over about 0.1 eV, so beside a steep edge they take in its tail.", "The rest of the states lies in shells that aren't named, such as most elements' outer s, or in no orbital, as between the atoms. Most metals' empty p shells aren't projected on, so their neighbours' counts and shares take in part of that weight.", "These states are calculated without spin–orbit coupling, which would split Se 4p.", "The remaining notes are on the crystal's structure and ground state.", "r²SCAN puts Cu's and Ag's filled d levels too high, so such a compound's gap is typically 0.6 to 1.1 eV too narrow, and can close."], "values": {"filled_shells": {"Ag 4d": {"electrons_per_atom": 9.8, "centre_eV": -3.92, "lower_mark_eV": -5.1, "upper_mark_eV": -2.5}, "Se 4p": {"electrons_per_atom": 4.9, "centre_eV": -3.0, "lower_mark_eV": -5.6, "upper_mark_eV": -0.6}}, "states_at_the_fermi_level_per_eV_per_atom": 0.017, "mean_states_per_eV_per_atom_in_ranges_from_the_fermi_level": {"−1.5 to 0 eV": 0.6, "−0.3 to 0 eV": 0.19, "0 to 0.3 eV": 0.006, "0 to 1.5 eV": 0.031}, "shares_at_the_fermi_level_percent": {"Se 4p": 69, "Ag 4d": 26, "the rest": 5}, "states_at_the_fermi_level_per_eV_per_atom_of_its_element": {"Ag 4d": 0.007, "Se 4p": 0.035}}, "structure": {"cell": {"a": 4.441, "b": 7.067, "c": 7.691}, "sites": [["Ag", "4a", 0.0204, 0.2313, 0.3757], ["Ag", "4a", 0.1861, 0.6181, 0.5564], ["Se", "4a", 0.1209, 0.9931, 0.6618]], "relaxed_in": "r²SCAN", "starting_structure": "a measured one from the Crystallography Open Database"}, "ground_state": {"method": "r²SCAN", "program": "our DFT code", "energy_above_hull_meV_per_atom": 0, "magnetic_order": "none"}, "notes_on_the_results": {"notes": ["Within 1.5 eV of the Fermi level the density of states, per eV and atom and averaged over about 0.1 eV, is highest (0.84) at −0.50 eV. It stays above half of that from −2.18 to −0.28 eV. Within 1.5 eV of the Fermi level it is lowest (0.006) at +0.15 eV."]}, "run_times": {"this_property": ["Our DFT code, r²SCAN single point with density of states (12 atoms, 200 k-points, 1,350-point k-mesh for the density of states): 56 s on 16 vCPUs (Intel Xeon)."]}}